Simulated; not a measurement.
{"material": "BaRu2Ge2", "space_group": "Fddd (70)", "method": "Plane-wave PAW DFT in our DFT code, on a perfect, fully ordered crystal, which may really be disordered, or stable only at another pressure or temperature. The main method, r²SCAN, relaxed it at 0 K within its space group, and searched its primitive cell for a lower electronic or magnetic state. Its Fermi surface is in r²SCAN, PBEsol, LAK (the meta-GGA of Lebeda, Aschebrock and Kümmel), HSE06 and r²SCAN with spin–orbit coupling, all from that structure and any moments, with no further search. Spin–orbit coupling is left out unless it's named. The interpolated bands were cut into sheets at a row of energies, for a thermal mean at 295 K, and Chambers's formula was summed over the electrons' semiclassical orbits on them, without magnetic breakdown. Except in any section on phonons, the scattering isn't calculated. Every state is assumed to have either the same mean free path λ or the same relaxation time, whose size then cancels from the weak-field Hall coefficient.", "definitions": "The Hall tensor R is that of E = (R B) × J, and is negative for electrons. Its mean is a third of its trace. The Hall density is 1/|eR|, from that mean, and counts the carriers only for a single round pocket. ρλ is the resistivity times an equal path, and its mean is that of the mean conductivity. The Hall mobility is the size of the mean R over the mean resistivity, so in an anisotropic metal it mixes directions. It's left out where the anisotropy is extreme, or puts it above the mobility for every choice of axes. The ballistic conductance is per area of the named plane. x lies along a, y in the plane of a and b, and z at right angles to both.", "tests": "Our tests, as shares of a Hall tensor's largest component (or of 0.5e-10 m³/C, if that is more), for assumed scattering: in the main method, finer meshes and sheets moved about 4,000 metals' tensors at 0 K by a median 0.3%, about one in 100 by over 10%, and the worst by 56%. Our own sum over the triangles stands in for the orbits where the usual sheets failed, where ρλ differs over tenfold between directions, or where the tensors at 0 and 295 K lie very far apart. In PBEsol, VASP with BoltzTraP2 repeated 131 cells of up to 8 atoms within a median 2.5% for equal paths and 5% for equal times, though a tenth were over about 20% off, and the worst 73%. The finer settings moved the mean transverse magnetoresistance at 100 T nm by a median 0.3% of itself and up to 20%, where it's over 0.001%. HSE06's k-mesh is twice as coarse as the others', and neither it nor the phonons' meshes were tested.", "lab_check": "Our Hall coefficients missed their lab check, which was fixed beforehand for equal paths. In 15 nonmagnetic compounds at room temperature, two of them silicides and none an aluminide, the main method's differed from the measured ones by a median 59%, with one sign wrong, and 5 of 14 elements' signs were wrong too. For equal times the compounds' differed by 57%, with no sign wrong. With the phonons' own scattering they differed by 39%, with no sign wrong, in the 14 that gave a value. Most of the measurements are of films or were read off figures, and three doubtful ones were left out. Other studies of three of our worst misses, which we looked for only afterwards, differ from those used by up to tenfold and lie nearer to ours, so these figures may overstate our errors up to twofold.", "doubts": ["Some of these results are doubtful; see the notes after them."], "with_the_phonons'_scattering": "Its phonons weren't calculated, so its stability is unchecked too.", "Hall_coefficient_at_295_K_for_assumed_scattering_1e-10_m3_C": {"r²SCAN": {"equal_mean_free_paths": {"field along a": 41.5, "field along b": -3.85, "field along c": -9.01, "mean": 9.56}, "equal_relaxation_times": {"field along a": 14.5, "field along b": -7.32, "field along c": -28.8, "mean": -7.19}}, "PBEsol": {"equal_mean_free_paths": {"field along a": 31.7, "field along b": -8.76, "field along c": -6.08, "mean": 5.61}, "equal_relaxation_times": {"field along a": 11.9, "field along b": -7.72, "field along c": -23.6, "mean": -6.5}}, "LAK": {"equal_mean_free_paths": {"field along a": 46.0, "field along b": -0.264, "field along c": -11.4, "mean": 11.5}, "equal_relaxation_times": {"field along a": 16.0, "field along b": -5.98, "field along c": -30.4, "mean": -6.77}}, "HSE06": {"equal_mean_free_paths": {"field along a": 91.8, "field along b": 26.9, "field along c": -37.2, "mean": 27.2}, "equal_relaxation_times": {"field along a": 12.5, "field along b": -2.32, "field along c": -74.4, "mean": -21.4}}, "r²SCAN with spin–orbit coupling": {"equal_mean_free_paths": {"field along a": 40.9, "field along b": -4.01, "field along c": -8.49, "mean": 9.48}, "equal_relaxation_times": {"field along a": 14.5, "field along b": -7.03, "field along c": -29.5, "mean": -7.36}}}, "its_mean_for_equal_paths": {"sign": "All 5 methods with a value have it positive, though they share that assumption.", "range_across_methods_1e-10_m3_C": 21.6, "as_percent_of_their_mean_size": 170.0, "equal_times_give_the_opposite_sign_in": ["r²SCAN", "PBEsol", "LAK", "HSE06", "r²SCAN with spin–orbit coupling"]}, "by_band_in_r²SCAN_for_equal_paths": {"about": "The bands near the Fermi level, upwards in energy, but for those with next to no part. Two that a screw axis sticks together on a face of the zone count as one.", "bands": [{"percent_of_the_conductivity": 57.1, "part_of_the_mean_Hall_coefficient_1e-10_m3_C": 25.3}, {"percent_of_the_conductivity": 29.9, "part_of_the_mean_Hall_coefficient_1e-10_m3_C": -8.64}, {"percent_of_the_conductivity": 13.0, "part_of_the_mean_Hall_coefficient_1e-10_m3_C": -7.09}]}, "magnetoresistance": {"about": "The rise of the resistivity in a field, in % and to no finer than 0.001, for equal paths. It depends only on the field times the path. A mean is over fields and currents along x, y and z. These values have no lab check.", "transverse_mean": {"r²SCAN": {"100 T nm": 2.9, "1000 T nm": 84.0}, "PBEsol": {"100 T nm": 2.7, "1000 T nm": 83.0}, "LAK": {"100 T nm": 2.9, "1000 T nm": 82.0}, "HSE06": {"100 T nm": 3.5, "1000 T nm": 110.0}, "r²SCAN with spin–orbit coupling": {"100 T nm": 2.7, "1000 T nm": 82.0}}, "longitudinal_mean": {"r²SCAN": {"100 T nm": 1.6, "1000 T nm": 37.0}, "PBEsol": {"100 T nm": 1.4, "1000 T nm": 35.0}, "LAK": {"100 T nm": 1.6, "1000 T nm": 36.0}, "HSE06": {"100 T nm": 1.8, "1000 T nm": 34.0}, "r²SCAN with spin–orbit coupling": {"100 T nm": 1.5, "1000 T nm": 37.0}}, "in_r²SCAN_at_100_T_nm": {"field along x": {"current along x": 1.3, "current along y": 1.7, "current along z": 4.4}, "field along y": {"current along x": 1.4, "current along y": 0.59, "current along z": 2.2}, "field along z": {"current along x": 4.7, "current along y": 3.1, "current along z": 2.8}}}, "Fermi_surface": {"r²SCAN": {"rho_lambda_1e-16_ohm_m2": {"along a": 53.8, "along b": 37.6, "along c": 95.1, "mean": 53.9}, "mean_speed_1e5_m_s": 3.13, "ballistic_conductance_1e15_S_m2": {"(001)": 0.0909, "(100)": 0.142, "(010)": 0.176, "(110)": 0.146, "(101)": 0.132, "(011)": 0.147, "(111)": 0.141}}, "PBEsol": {"rho_lambda_1e-16_ohm_m2": {"along a": 47.2, "along b": 36.0, "along c": 81.9, "mean": 49.0}, "mean_speed_1e5_m_s": 3.15, "ballistic_conductance_1e15_S_m2": {"(001)": 0.106, "(100)": 0.16, "(010)": 0.187, "(110)": 0.162, "(101)": 0.148, "(011)": 0.157, "(111)": 0.156}}, "LAK": {"rho_lambda_1e-16_ohm_m2": {"along a": 57.0, "along b": 38.0, "along c": 104.0, "mean": 56.0}, "mean_speed_1e5_m_s": 3.15, "ballistic_conductance_1e15_S_m2": {"(001)": 0.0838, "(100)": 0.135, "(010)": 0.172, "(110)": 0.139, "(101)": 0.126, "(011)": 0.143, "(111)": 0.135}}, "HSE06": {"rho_lambda_1e-16_ohm_m2": {"along a": 88.5, "along b": 62.6, "along c": 204.0, "mean": 93.3}, "mean_speed_1e5_m_s": 3.22, "ballistic_conductance_1e15_S_m2": {"(001)": 0.0449, "(100)": 0.0842, "(010)": 0.103, "(110)": 0.0866, "(101)": 0.0782, "(011)": 0.0867, "(111)": 0.0826}}, "r²SCAN with spin–orbit coupling": {"rho_lambda_1e-16_ohm_m2": {"along a": 55.1, "along b": 37.2, "along c": 94.0, "mean": 53.9}, "mean_speed_1e5_m_s": 3.06, "ballistic_conductance_1e15_S_m2": {"(001)": 0.0922, "(100)": 0.141, "(010)": 0.177, "(110)": 0.145, "(101)": 0.131, "(011)": 0.148, "(111)": 0.14}}}, "at_0_K": {"Hall_coefficient_1e-10_m3_C": {"r²SCAN": {"equal_mean_free_paths": {"field along a": 44.6, "field along b": 2.33, "field along c": -1.98, "mean": 15.0}, "equal_relaxation_times": {"field along a": 17.3, "field along b": -4.04, "field along c": -28.7, "mean": -5.13}}, "PBEsol": {"equal_mean_free_paths": {"field along a": 31.8, "field along b": -6.21, "field along c": -0.848, "mean": 8.24}, "equal_relaxation_times": {"field along a": 12.7, "field along b": -7.26, "field along c": -23.0, "mean": -5.86}}, "LAK": {"equal_mean_free_paths": {"field along a": 56.4, "field along b": 5.28, "field along c": -3.52, "mean": 19.4}, "equal_relaxation_times": {"field along a": 23.3, "field along b": -0.259, "field along c": -25.8, "mean": -0.898}}, "HSE06": {"equal_mean_free_paths": {"field along a": 136.0, "field along b": 54.3, "field along c": -29.5, "mean": 53.5}, "equal_relaxation_times": {"field along a": 1.85, "field along b": 6.93, "field along c": -82.4, "mean": -24.5}}, "r²SCAN with spin–orbit coupling": {"equal_mean_free_paths": {"field along a": 39.6, "field along b": 1.69, "field along c": -1.98, "mean": 13.1}, "equal_relaxation_times": {"field along a": 15.8, "field along b": -5.79, "field along c": -28.6, "mean": -6.19}}}, "largest_change_of_a_component_with_finer_meshes_and_sheets_in_r²SCAN": {"equal_mean_free_paths": {"1e-10_m3_C": 0.1, "percent_of_the_largest_component": 0.2}, "equal_relaxation_times": {"1e-10_m3_C": 0.012, "percent_of_the_largest_component": 0.0}}}, "copper_calculated_likewise": {"Hall_coefficient_at_295_K_1e-10_m3_C": {"with_the_phonons'_scattering": {"r²SCAN": -0.399, "PBEsol": -0.389, "RPBE": -0.477}, "equal_mean_free_paths": {"r²SCAN": -0.357, "PBEsol": -0.358, "LAK": -0.35, "HSE06": -0.375}, "equal_relaxation_times": {"r²SCAN": -0.452, "PBEsol": -0.453, "LAK": -0.444, "HSE06": -0.472}}, "transverse_magnetoresistance_at_100_T_nm_percent": {"r²SCAN": 0.027, "PBEsol": 0.027, "LAK": 0.027, "HSE06": 0.028}}, "structure_in_r²SCAN": {"conventional_cell": {"lengths_A": [6.4829, 10.5725, 12.6083], "angles_deg": [90.0, 90.0, 90.0]}, "primitive_vectors_A": [[0.0, 5.2862, 6.3041], [3.2414, 0.0, 6.3041], [3.2414, 5.2862, 0.0]], "fractional_sites": [["Ba", 0.75, 0.75, 0.75], ["Ba", 0.5, 0.5, 0.5], ["Ru", 0.1261, 0.1261, 0.3739], ["Ru", 0.3739, 0.3739, 0.1261], ["Ru", 0.1239, 0.1239, 0.8761], ["Ru", 0.8761, 0.8761, 0.1239], ["Ge", 0.0736, 0.4264, 0.0736], ["Ge", 0.4264, 0.0736, 0.4264], ["Ge", 0.1764, 0.8236, 0.1764], ["Ge", 0.8236, 0.1764, 0.8236]]}, "notes_on_the_results": {"doubts": ["The mean Hall coefficient's sign depends on the scattering: r²SCAN's for equal paths is the opposite of that for equal times, and so may be wrong.", "In r²SCAN its bands' parts of the mean Hall coefficient for equal paths nearly cancel, so unequal scattering could change even its sign.", "In r²SCAN its ρλ differs 2.5-fold between directions, so a polycrystal's Hall coefficient can lie far from this mean."]}, "run_times": ["r²SCAN relaxation of the crystal, with a search for lower electronic states, in our DFT code (10 atoms): 232 s on 32 vCPUs (AMD EPYC).", "r²SCAN Fermi sheets at 295 K, with their orbits in a magnetic field, in our DFT code (10 atoms): 269 s on 16 vCPUs (AMD EPYC).", "r²SCAN Fermi sheets at 0 K, with their orbits in a magnetic field, in our DFT code, 2 runs (10 atoms): 86 to 92 s each on 16 vCPUs (AMD EPYC, Intel Xeon).", "PBEsol Fermi sheets at 295 K, with their orbits in a magnetic field, in our DFT code (10 atoms): 168 s on 16 vCPUs (AMD EPYC).", "PBEsol Fermi sheets at 0 K, with their orbits in a magnetic field, in our DFT code (10 atoms): 31 s on 16 vCPUs (AMD EPYC).", "LAK Fermi sheets at 295 K, with their orbits in a magnetic field, in our DFT code (10 atoms): 391 s on 16 vCPUs (Intel Xeon).", "LAK Fermi sheets at 0 K, with their orbits in a magnetic field, in our DFT code (10 atoms): 99 s on 16 vCPUs (AMD EPYC).", "HSE06 Fermi sheets at 295 K, with their orbits in a magnetic field, in our DFT code (10 atoms): 537 s on 16 vCPUs (AMD EPYC 9755).", "HSE06 Fermi sheets at 0 K, with their orbits in a magnetic field, in our DFT code (10 atoms): 156 s on 16 vCPUs (AMD EPYC).", "r²SCAN with spin–orbit coupling Fermi sheets at 295 K, with their orbits in a magnetic field, in our DFT code (10 atoms): 514 s on 16 vCPUs (Intel Xeon).", "r²SCAN with spin–orbit coupling Fermi sheets at 0 K, with their orbits in a magnetic field, in our DFT code (10 atoms): 306 s on 16 vCPUs (Intel Xeon)."]}